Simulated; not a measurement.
{"formula": "Dy3Si2O6Cl5", "space_group": "C2/m", "property": "band gap", "method": {"name": "HSE06, without phonons or spin–orbit coupling", "program": "our DFT code"}, "notes": ["Real 4f levels can lie within the gap, and absorb light below it.", "Coordinates of k are in the reciprocal axes of the conventional cell.", "The remaining notes are on the crystal's structure and ground state.", "Dy is calculated as trivalent, with its 4f electrons held in the core, so their moment and levels are left out. Its PAW file is pslibrary's, regenerated with an added f projector that was set by agreement with VASP."], "values": {"band_gap_eV": 6.23, "gap_type": "indirect", "valence_top_at": "Γ", "conduction_bottom_at": "zone-boundary point k = (0, 0, 0.5)", "least_direct_gap_eV": 6.27, "least_direct_gap_at": "zone-boundary point k = (0, 0, 0.5)"}, "structure": {"cell": {"a": 10.559, "b": 10.37, "c": 11.607, "beta": 103.25}, "sites": [["Dy", "4e", 0.25, 0.25, 0], ["Dy", "8j", 0.167, 0.2487, 0.6696], ["Si", "8j", 0.0364, 0.1455, 0.1446], ["O", "4g", 0, 0.1409, 0], ["O", "4i", 0.0483, 0, 0.1955], ["O", "8j", 0.0876, 0.2197, 0.8281], ["O", "8j", 0.1747, 0.2185, 0.1718], ["Cl", "4i", 0.2209, 0, 0.6651], ["Cl", "4i", 0.3126, 0, 0.0028], ["Cl", "4i", 0.3767, 0, 0.3578], ["Cl", "8j", 0.1054, 0.2207, 0.4201]], "relaxed_in": "r²SCAN", "starting_structure": "a calculated one from the Materials Project"}, "ground_state": {"method": "r²SCAN", "program": "our DFT code", "energy_above_hull_meV_per_atom": 0, "band_gap_eV": 5.26, "magnetic_order_without_4f_moments": "none"}, "notes_on_the_results": {"notes": ["At their nearest, the two edges' k-points lie 0.28 Å⁻¹ apart."], "on_the_method": {"known_error": "In our tests on 19 crystals other than halides to which it gave over 6 eV, HSE06 missed the measured gap, mostly an edge of absorption, by 0.65 eV on average, and was usually too narrow."}}, "run_times": {"this_property": ["Our DFT code, HSE06 single point with band energies (32 atoms, 12 k-points, bands at 4 k-points): 5.8 min on 16 vCPUs (AMD EPYC)."]}}